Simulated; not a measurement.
{"film": "amorphous InGaZnO₄ of low density (5.53 g/cm³)", "defect": "one added H", "method": "Plane-wave PAW DFT in VASP 6.6.1, with the potentials In_d, Ga_d_GW, Zn, O and H, at 450 eV, in a periodic amorphous cell of about 72 metal atoms, made self-consistent at the one k-point (¼, ¼, ¼). Each run begins with a rough one in PBEsol, which in a charged cell gives a BRMIX warning, as it starts from neutral atoms. Every run is a single point at a structure that r²SCAN relaxed in our DFT code, in a cell that a learned potential had quenched. A defect's structure is a minimum from a search about one site. It needn't be the lowest there, nor its charge the stable one. The cell has one defect for about 100 O, and a uniform background cancels any charge. Its O are matched to the perfect film's by the least movement, which also names any vacant site, and a distance from the defect is from the nearest of that site and its H. The O K edge is the absorption of X-rays by one O's 1s electron, in the dipole approximation, as the mean of three polarisations. The cell is made self-consistent, without spin, with a whole 1s electron or half of one taken from that O and from the cell, in the meta-GGA r²SCAN or LAK. With that density held, the empty levels are found at four special k-points. A line's energy is its level, plus the cost in total energy of the whole hole in the same functional, plus one constant for each method, which puts crystalline ZnO's highest peak at 537.6 eV, the median of seven published spectra, which span 1.1 eV. Lines are Gaussians, 1 eV wide at half height, and there are no vibrations or excitations of a second electron. Everything is for 528 to 548 eV. The edge is where the cross-section first reaches 0.25 Mb, the mean energy is weighted by it, and a peak is a maximum that stands out by 3% of the highest. An initial-state shift is the depth of r²SCAN's 1s level with no hole, less the mean in the perfect cell. For that, the levels of the half of the atoms that lie furthest from the defect are aligned with the perfect cell's. The O is the hydroxyl's, or at a vacancy the one within 4 Å whose level the vacancy changes most, up or down. It's compared with the O at the same site of the perfect film. A film's spectrum would be the mean over all its O. The initial-state shifts aren't corrected for the charged defect's periodic images or background. In, Ga and Zn count as bonded to O within 2.65, 2.35 and 2.5 Å, and to H within 2.45, 2.2 and 2.25, and H to O within 1.3.", "film's_making": "The film is modelled by 8 cubic, periodic and stoichiometric cells of 168 atoms, with no surface and no hydrogen of their own. A learned potential cooled each from a melt, at 10 K/ps from 1,900 to 700 K, in a swollen box that it then released, which left it less dense, with wider voids. r²SCAN relaxed the cells to zero pressure, though a cube keeps a shear stress of about 1 GPa, and aged them: it put a vacancy (neutral, and +2) or a proton at each O, or a hydride beside each metal atom, relaxed, undid that and relaxed again, and kept any form that was over 0.04 eV lower with no O–O or metal–metal bond. A wider search can still find lower ones. A sputtered or ALD film isn't made so, and its structure may differ.", "known_errors": "At three sites in r²SCAN with a whole hole, a 3×3×3 mesh in place of the four k-points changed the cross-section by 1% on average, and moved the edge and peaks by at most 0.1 eV, though a faint peak can come or go. No larger cell was tried, and no second code has repeated a spectrum.", "lab_check": "Six measured peaks of crystalline β-Ga₂O₃, In₂O₃ and Mg(OH)₂ were compared with our nearest ones. On the scale that we had fixed beforehand, from the highest peaks of ZnO and MgO, r²SCAN's with a whole hole were 1.0 eV off on average, or 30% of the peaks' spacing, which misses our bar of 15%. That matched different peaks of MgO, so after seeing the spectra we set the scale here on ZnO alone. On it the miss is 0.5 eV (15%) with a whole hole in either functional, which is no fresh test. Half a hole does as well on the oxides, but gives no separate first peak in the hydroxide. The heights weren't checked, and we found no measured spectrum of a film like these or of a defect.", "series": "O K edges: added H atoms in amorphous InGaZnO₄ of low density (5.53 g/cm³)", "cell": {"name": "cell 2, site 166", "atoms_with_no_defect": "In24 Ga24 Zn24 O96", "side_Å": 12.94, "film's_density_g/cm³": 5.53}, "charge": "+1", "hydrogen_is": "a hydroxyl", "atoms_within_4_Å_of_the_defect_or_described_below,_by_their_numbers_in_this_cell,_xyz_in_Å": "H 168: 0.00 0.00 0.00; O 121: 0.48 0.42 -0.75; O 165: -1.01 0.15 1.47; Ga 43: 0.53 2.25 -0.32; In 14: 0.96 -0.62 -2.60; In 20: -2.51 1.35 0.51; O 166: 1.25 2.36 1.38; O 145: -1.20 2.82 -0.38; O 77: 2.25 -1.88 -1.35; In 2: -0.18 1.65 2.77; In 11: -0.80 -1.40 2.86; Zn 65: 3.18 -0.82 0.06; O 162: 1.18 -2.07 2.32; O 107: -2.18 -2.46 -0.71; O 113: -3.11 0.39 -1.32; O 104: 2.98 -0.07 1.83; O 122: -1.01 -1.11 -3.31; O 83: 3.51 1.16 -0.78; O 132: 1.52 1.27 -3.25; Zn 62: 1.22 -3.57 -0.62; O 126: 1.55 3.41 -1.31; O 91: 0.61 0.05 3.93; Ga 27: -3.62 -1.36 -1.01", "O": "atom 121", "is": "a hydroxyl's O", "neighbours_(and_how_many_O_each_metal_has)": "Ga at 1.88 Å (4 O), In at 2.18 Å (5 O); H at 0.988 Å", "from_the_defect_Å": 0.99, "in_the_perfect_film": "Ga at 1.82 Å (4 O), Zn at 1.99 Å (4 O), In at 2.10 Å (5 O)", "moved_from_there_Å": 0.23, "initial-state_shift_in_r²SCAN_eV": 0.67, "of_which_the_change_from_the_perfect_film_eV": 1.21, "absorption_in_the_perfect_film": {"cross-section_in_Mb_at_every_0.5_eV_from_528_eV": {"r²SCAN, whole hole": "0.00 0.00 0.00 0.00 0.01 0.03 0.09 0.23 0.37 0.49 0.68 0.91 1.05 0.89 0.69 0.72 0.78 0.79 0.71 0.62 0.59 0.66 0.74 0.75 0.70 0.57 0.45 0.37 0.35 0.33 0.28 0.27 0.30 0.36 0.42 0.47 0.47 0.42 0.39 0.40 0.40", "r²SCAN, half a hole": "0.00 0.00 0.00 0.01 0.02 0.06 0.14 0.25 0.34 0.43 0.52 0.74 1.00 0.98 0.85 0.83 0.91 0.92 0.85 0.76 0.73 0.82 0.93 0.96 0.87 0.72 0.60 0.53 0.48 0.39 0.34 0.34 0.38 0.44 0.50 0.52 0.49 0.45 0.45 0.45 0.46", "LAK, whole hole": "0.00 0.00 0.00 0.00 0.01 0.03 0.10 0.24 0.37 0.51 0.72 0.94 1.01 0.82 0.70 0.78 0.80 0.74 0.66 0.59 0.57 0.62 0.69 0.70 0.66 0.55 0.43 0.36 0.33 0.32 0.27 0.26 0.30 0.37 0.43 0.47 0.47 0.41 0.38 0.39 0.39"}, "peaks_in_eV_(and_Mb)": {"r²SCAN, whole hole": "534.0 (1.05), 536.3 (0.79), 539.3 (0.75), 545.7 (0.48)", "r²SCAN, half a hole": "534.2 (1.03), 536.3 (0.93), 539.4 (0.96), 545.4 (0.52)", "LAK, whole hole": "533.9 (1.02), 535.8 (0.80), 539.3 (0.70), 545.7 (0.48)"}, "edge_eV": {"r²SCAN, whole hole": 531.57, "r²SCAN, half a hole": 531.51, "LAK, whole hole": 531.53}, "mean_energy_eV": {"r²SCAN, whole hole": 538.59, "r²SCAN, half a hole": 538.86, "LAK, whole hole": 538.54}}, "absorption_with_the_defect": {"cross-section_in_Mb_at_every_0.5_eV_from_528_eV": {"r²SCAN, whole hole": "0.00 0.00 0.00 0.00 0.00 0.00 0.00 0.00 0.01 0.03 0.13 0.29 0.41 0.57 0.74 0.83 0.82 0.80 1.04 1.19 1.10 1.20 1.23 0.99 0.77 0.76 0.82 0.77 0.60 0.43 0.31 0.27 0.26 0.27 0.32 0.37 0.40 0.40 0.40 0.41 0.42", "r²SCAN, half a hole": "0.00 0.00 0.00 0.00 0.00 0.00 0.00 0.01 0.02 0.08 0.17 0.25 0.32 0.40 0.50 0.68 0.75 0.66 0.70 0.83 0.93 1.02 1.19 1.22 1.09 1.08 1.18 1.19 1.05 0.77 0.52 0.39 0.35 0.38 0.43 0.46 0.47 0.47 0.47 0.49 0.49", "LAK, whole hole": "0.00 0.00 0.00 0.00 0.00 0.00 0.00 0.00 0.00 0.03 0.11 0.27 0.40 0.57 0.77 0.87 0.87 0.84 1.07 1.19 1.07 1.12 1.14 0.93 0.72 0.69 0.75 0.75 0.63 0.46 0.33 0.27 0.26 0.27 0.31 0.37 0.41 0.40 0.39 0.39 0.41"}, "peaks_in_eV_(and_Mb)": {"r²SCAN, whole hole": "535.7 (0.84), 537.4 (1.19), 538.8 (1.25), 541.1 (0.83)", "r²SCAN, half a hole": "535.9 (0.76), 539.3 (1.24), 541.2 (1.21)", "LAK, whole hole": "535.7 (0.89), 537.4 (1.20), 538.8 (1.16), 541.3 (0.77)"}, "edge_eV": {"r²SCAN, whole hole": 533.37, "r²SCAN, half a hole": 533.51, "LAK, whole hole": 533.44}, "mean_energy_eV": {"r²SCAN, whole hole": 539.53, "r²SCAN, half a hole": 540.25, "LAK, whole hole": 539.51}}, "change_from_the_perfect_film_eV": {"edge": {"r²SCAN, whole hole": 1.8, "r²SCAN, half a hole": 2.0, "LAK, whole hole": 1.91}, "mean energy": {"r²SCAN, whole hole": 0.94, "r²SCAN, half a hole": 1.39, "LAK, whole hole": 0.97}}, "run_times": ["r²SCAN ground state, with core levels and field gradients, in VASP, 2 runs (168 to 169 atoms): 992 to 1,280 s each on 16 vCPUs (AMD EPYC, Intel Xeon).", "r²SCAN single point with a core hole, and its absorption at that density, in VASP, 2 runs (168 to 169 atoms): 2,116 to 2,693 s each on 16 vCPUs (Intel Xeon).", "r²SCAN single point with half a core hole, and its absorption at that density, in VASP, 2 runs (168 to 169 atoms): 1,483 to 3,071 s each on 16 vCPUs (AMD EPYC).", "LAK single point with a core hole, and its absorption at that density, in VASP, 2 runs (168 to 169 atoms): 2,528 to 3,066 s each on 16 vCPUs (AMD EPYC).", "LAK ground state, with core levels and field gradients, in VASP, 2 runs (168 to 169 atoms): 743 to 822 s each on 16 vCPUs (Intel Xeon)."]}